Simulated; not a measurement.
{"formula": "CaCo2P2", "space_group": "I4/mmm", "property": "magnetocrystalline anisotropy and orbital moments", "method": {"name": "r²SCAN with spin–orbit coupling, in the projected form, by second variation, summed by tetrahedra", "program": "dft", "known_error": "On 20 ferromagnetic metals in our tests, given their measured structures and orders, it had the measured easy direction for 16 and the anisotropy constant within a factor of two for 10, but another order can reverse its sign. r²SCAN has no unique form for spins that can tilt. On 60 random magnets with small cells, in the DFT code but with smearing, older PAW data and coarser k-meshes, the spin–orbit part in its multicollinear form, which we trust less, differed from the projected form's by a median of 21%, and had the other sign for 6. In the projected form, second variation came within 10% of self-consistent runs for 56 of the 58 of those that had both."}, "notes": ["The anisotropy is for 0 K, and includes the dipolar energy. We haven't tested the orbital moments against measurements.", "The remaining notes are on the crystal's structure and ground state.", "r²SCAN can give a metal moments that are too large, or that the real one lacks, and can choose the wrong order."], "values": {"anisotropy_constant_MJ_per_m3": -0.46, "anisotropy_energy_meV_per_magnetic_atom": -0.1, "easy_plane_at_right_angles_to": "c", "direction_is_clear_of_the_k_point_error": true, "field_that_turns_it_out_of_the_plane_T": 5.0, "spin_magnetisation_T": 0.23, "orbital_moments_μB": {"spins along c": {"Co": 0.023}, "spins along a": {"Co": 0.012}}}, "structure": {"cell": {"a": 3.84, "c": 9.528}, "sites": [["Ca", "2a", 0, 0, 0], ["Co", "4d", 0, 0.5, 0.25], ["P", "4e", 0, 0, 0.366]], "relaxed_in": "r²SCAN", "starting_structure": "a calculated one from the Materials Project"}, "measured": ["The measured direction of the moments is in the basal plane, by neutron diffraction, on a powder (Reehuis et al., Journal of Alloys and Compounds, 1998).", "A measured direction is that of the real order, which may not be the calculated one, and can change with temperature."], "ground_state": {"method": "r²SCAN", "program": "dft", "energy_above_hull_meV_per_atom": 0, "magnetic_order": "ferromagnetic"}, "notes_on_the_results": {"notes": ["Spin–orbit coupling is added to the collinear state by second variation. In r²SCAN the spin moments within atomic spheres are Co 0.73 μB.", "The spins lie in the plane at right angles to c. Along c they cost 0.101 meV per magnetic atom more, so K = −0.46 MJ/m³, to within about 0.02 from the k-points and how they are summed.", "In meV per magnetic atom, the energy along a less that along c is made of −0.088 from spin–orbit coupling in second variation with smearing, −0.009 from removing the smearing and −0.003 from the dipolar fields between the atoms (without a sample's shape). Half the change in each element's spin–orbit energy is Ca −0.002, Co −0.089, P +0.004. That splits what two elements cause together equally between them, and would add up to the first part if second order were exact.", "Orbital moments are means over a site's atoms, projected on orthogonalised (Löwdin) atomic orbitals, in second variation, and positive where parallel to the atom's spin.", "As a magnet it has no easy axis, and so no magnetic hardness.", "The dipolar part is summed over the spin density of the run without spin–orbit coupling. It leaves out each atom's field on itself, taking an atom to be all the points that lie nearest to it.", "In its projected form, r²SCAN sees the spin density only along the direction that is being tested, so a tilt of the spins away from that direction has no exchange field.", "The finest k-mesh has 4,096 points. The directions' energies are summed on it by tetrahedra, which have no smearing but converge more slowly with the k-mesh. The density, the spin and orbital moments and the elements' shares have a Gaussian smearing of 0.1 eV. The PAW data and the cutoff, of 561 eV, are the defaults of the DFT code."]}, "run_times": {"this_property": ["r²SCAN single point (5 atoms, 512 k-points, spin-polarised): 15 s on 4 vCPUs (Intel Xeon).", "NumPy and SciPy, dipolar sum over the spin density: 4 s on 4 vCPUs (Intel Xeon).", "r²SCAN single point with force-theorem magnetic anisotropy, continued from the converged state, 2 runs (5 atoms, 512 k-points, spin-polarised): 39 s and 1.8 min (4,096-point k-mesh for the non-self-consistent bands) on 4 vCPUs (Intel Xeon).", "Together these used 11 vCPU-minutes."]}}